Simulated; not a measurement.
{"formula": "Na2ZrGe2O7", "space_group": "P-1", "property": "surface energy and band edges", "of": {"face": "(0 1 1)", "termination": "O, with Zr at 0.36 Å beneath it as cut"}, "method": {"name": "r²SCAN on a slab, with HSE06 for the band edges that are marked so", "program": "dft", "known_error": "In our tests on ten faces, ionisation energies were on average 0.4 eV off in HSE06 and 0.8 in r²SCAN, and up to 1.1 and 1.7 too low (MgO), and seven faces' affinities 0.3 and 0.4 eV off on average, and up to 0.9 and 1.2; the surface energy is untested."}, "notes": ["The band edges are the crystal's own, and leave out the face's states in the gap.", "The cut breaks 11.4 Zr–O (2.05 to 2.12 Å) and 3.8 Na–O (2.43 Å) bonds per nm², for the two new faces together.", "The slab is bare and stoichiometric. A learned potential (PET-OMat) chose its cut and starting positions, from which r²SCAN relaxed it, with its middle held. A reconstruction may have been missed.", "The remaining notes are on the crystal's structure and ground state.", "The gap in r²SCAN is typically 20 to 30% too narrow, by our tests."], "caution": "Some of these results are doubtful; see the notes after them.", "structure": {"cell": {"a": 5.641, "b": 6.65, "c": 9.157, "alpha": 70.23, "beta": 89.02, "gamma": 87.21}, "sites": [["Na", "2i", 0.2255, 0.4085, 0.1192], ["Na", "2i", 0.2699, 0.1571, 0.5055], ["Zr", "2i", 0.2678, 0.8014, 0.2771], ["Ge", "2i", 0.1977, 0.5529, 0.6644], ["Ge", "2i", 0.2755, 0.8536, 0.8561], ["O", "2i", 0.0471, 0.0202, 0.7532], ["O", "2i", 0.1021, 0.504, 0.3409], ["O", "2i", 0.2149, 0.5928, 0.8493], ["O", "2i", 0.2517, 0.7906, 0.5142], ["O", "2i", 0.2793, 0.7969, 0.0545], ["O", "2i", 0.4026, 0.3504, 0.6693], ["O", "2i", 0.4461, 0.0905, 0.2301]], "relaxed_in": "r²SCAN", "starting_structure": "a calculated one from the Materials Project", "slab": {"atoms": 72, "thickness_A": 18.4, "surface_cell": {"a": 5.64, "b": 9.32, "gamma": 89.0}}}, "values": {"surface_energy_J_per_m2": 1.53, "ionisation_energy_eV": 6.12, "electron_affinity_eV": 1.57, "ionisation_energy_hse06_eV": 6.9, "electron_affinity_hse06_eV": 1.22, "gap_at_face_eV": 3.51, "empty_surface_states_below_conduction_bottom_eV": 1.04, "tensile_surface_stress_averaged_over_directions_N_per_m": -0.5, "outer_atoms_move_out_from_slab_middle_A": {"O": -0.07}}, "ground_state": {"method": "r²SCAN", "program": "dft", "energy_above_hull_meV_per_atom": 0, "magnetic_order": "none"}, "notes_on_the_results": {"notes": ["Relaxing moves Na atoms by up to 2.4 Å, so the values are of a face that has rearranged, and may no longer end as it was cut.", "The surface stress isn't converged with thickness: a thinner slab gives 0.5 N/m.", "Another cut of this face, which the learned potential puts about as low or lower, wasn't calculated to the end or failed a check."]}, "run_times": {"this_property": ["The learned potential PET-OMat, first guess at the structure, which DFT may not use (24 atoms): 9 s on 4 vCPUs (AMD EPYC).", "The learned potential PET-OMat, screening and relaxations of candidate slabs, 3 runs (at most 128 atoms): from 2.4 min (1 face) to 21 min (16 faces) on 16 vCPUs, summing to 31 min.", "r²SCAN relaxation in a fixed cell, 2 runs (72 atoms, 4 k-points, cell with vacuum, 6 steps): 49 to 53 s each on 4 vCPUs (AMD EPYC 9R45).", "r²SCAN relaxation in a fixed cell, 6 runs (cell with vacuum): from 32 s (48 atoms, 6 k-points, 8 steps) to 92 s (72 atoms, 6 k-points, 9 steps) on 16 vCPUs (Intel Xeon), summing to 5.9 min.", "r²SCAN single point, 4 runs: from 15 s (24 atoms, 48 k-points) to 64 s (72 atoms, 9 k-points, cell with vacuum) on 4 vCPUs, summing to 2.7 min.", "r²SCAN single point, 19 runs: from 6 s (48 atoms, 6 k-points, cell with vacuum) to 17 min (144 atoms, 30 k-points, cell with vacuum) on 16 vCPUs, summing to 44 min.", "r²SCAN single point with band energies, 4 runs (cell with vacuum): from 63 s (72 atoms, 12 k-points, bands at 22 k-points) to 3.4 min (120 atoms, 9 k-points, bands at 17 k-points) on 16 vCPUs, summing to 7.1 min.", "r²SCAN single point with band energies, 2 runs (24 atoms, bands at 1 k-point): 22 s (18 k-points) and 23 s (24 k-points) on 4 vCPUs (Intel Xeon).", "HSE06 single point, 5 runs: from 21 s (24 atoms, 18 k-points) to 3.0 min (48 atoms, 6 k-points, cell with vacuum) on 16 vCPUs, summing to 7.3 min.", "Together these used 26 vCPU-hours.", "These runs were for 7 cuts of its faces together."]}}